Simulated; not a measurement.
{"formula": "Na2CeNpS4", "space_group": "P2/m", "property": "band gap", "method": {"name": "HSE06, without phonons or spin–orbit coupling", "program": "dft", "known_error": "We have no test on such magnets, and in our tests on four magnetic dioxides of actinides HSE06 missed the measured gap by 0.3 eV on average."}, "notes": ["Whether the gap is direct is judged in the zone of the magnetic cell, which is twice as large as the crystal's primitive cell and folds its bands.", "Spin–orbit coupling, which is left out, splits a partly filled f shell, and may change this gap markedly.", "The remaining notes are on the crystal's structure and ground state.", "r²SCAN leaves the 4f electron of trivalent Ce at the Fermi level, which can make an insulator a metal. A partly filled 4f shell has several states in r²SCAN, and a calculation can end in one that is up to 0.1 eV per atom above the lowest.", "A partly filled 5f shell has several states in r²SCAN, and a calculation can end in one that is up to 0.1 eV per atom above the lowest, with another gap and another ranking of the magnetic orders.", "The ground state's moments on neptunium are the spins alone, without the orbital moments that spin–orbit coupling brings. The real moments on neptunium, and their order, may be quite different, or they may vanish.", "r²SCAN puts the filled 5f levels of neptunium too high and the empty ones too low, so the real gap may be much wider than r²SCAN's.", "r²SCAN can choose the wrong magnetic order, or give one to a crystal that really has none."], "values": {"band_gap_eV": 2.09, "gap_type": "direct", "least_direct_gap_eV": 2.09, "band_gap_with_spin_orbit_eV": null}, "structure": {"cell": {"a": 7.169, "b": 4.14, "c": 7.025, "beta": 109.93}, "sites": [["Na", "1a", 0, 0, 0], ["Na", "1e", 0.5, 0.5, 0], ["Ce", "1f", 0, 0.5, 0.5], ["Np", "1g", 0.5, 0, 0.5], ["S", "2m", 0.2483, 0, 0.7346], ["S", "2n", 0.2589, 0.5, 0.2677]], "relaxed_in": "r²SCAN", "starting_structure": "a calculated one from the Alexandria database"}, "ground_state": {"method": "r²SCAN", "program": "dft", "energy_above_hull_meV_per_atom": 0, "band_gap_eV": 0.83, "band_gap_with_spin_orbit_eV": 0.76, "magnetic_order": "antiferromagnetic"}, "notes_on_the_results": {"notes": ["HSE06 with spin–orbit coupling isn't set up here for magnets. The change that the coupling makes in r²SCAN would leave a gap of 2.02 eV, but what it does to this partly filled shell there needn't hold in HSE06."]}, "run_times": {"this_property": ["HSE06 single point with band energies, 2 runs (16 atoms, 3×3×3 k-mesh, bands at 10 k-points, spin-polarised): 18 min each on 16 vCPUs (Intel Xeon).", "PBEsol+U single point, with its SCF unconverged (16 atoms, 8 k-points, spin-polarised): 4.4 min on 4 vCPUs (Intel Xeon).", "PBEsol+U single point, 2 runs (16 atoms, 8 k-points, spin-polarised): 19 s to 5.6 min each on 4 vCPUs (Intel Xeon).", "PBEsol+U search for the lowest filling of the orbitals (16 atoms, 8 k-points, spin-polarised, light settings): 3.8 min on 4 vCPUs (Intel Xeon).", "Together these used 10 vCPU-hours."]}}